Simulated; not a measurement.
{"material": "amorphous As₄₄Se₅₆", "nominal_atomic_percent": {"As": 44.0, "Se": 56.0}, "how_its_cells_were_made": "A learned potential (a NEP) cooled 6 melts of about 100 atoms (starting temperature 1200 K) at 0.7 K/ps, under 0.3 GPa, and another, PET-MAD, annealed them. VASP, in r²SCAN+rVV10 without spin, then relaxed each glass's atoms and volume at 0 K. The melts were cooled under a load, which was chosen to bring six trial glasses near their measured densities. So fast a quench leaves more disorder than a real glass has, and the composition may really crystallise or unmix.", "cell": "Number 4 of 6. One cell's values scatter about the glass's.", "atoms_in_the_cell": {"As": 44, "Se": 56}, "structure": {"method": "A learned potential's quench, last relaxed in r²SCAN+rVV10 by our DFT code.", "cubic_cell_side_angstrom": 14.207, "positions_angstrom": {"As": [[7.61, 14.01, 12.69], [9.43, 9.83, 0.6], [14.07, 10.25, 0.34], [6.07, 3.75, 2.69], [6.92, 10.64, 11.65], [5.31, 0.52, 2.92], [12.15, 11.32, 1.56], [1.82, 4.51, 6.63], [11.96, 2.38, 1.33], [3.34, 6.88, 11.86], [12.96, 0.56, 8.75], [11.25, 10.6, 10.2], [9.91, 5.69, 9.77], [9.34, 3.41, 12.55], [2.37, 4.55, 4.21], [2.57, 8.15, 5.76], [12.8, 10.99, 5.31], [1.41, 9.61, 11.61], [7.96, 6.32, 0.89], [4.79, 8.91, 9.37], [6.5, 13.0, 9.27], [9.29, 5.07, 6.18], [6.06, 12.41, 2.12], [7.1, 3.17, 13.57], [11.06, 8.04, 5.66], [8.44, 1.82, 5.04], [11.49, 8.08, 12.56], [1.21, 13.42, 6.79], [12.5, 5.87, 12.95], [14.07, 11.64, 9.21], [4.5, 1.29, 10.69], [1.11, 3.33, 12.13], [0.69, 4.23, 0.28], [5.43, 10.35, 5.93], [7.83, 8.93, 3.77], [3.91, 2.38, 0.1], [5.26, 0.68, 6.55], [13.22, 12.54, 3.4], [13.2, 3.37, 4.28], [4.2, 13.54, 4.8], [2.92, 4.1, 9.52], [12.06, 3.38, 10.64], [10.48, 0.35, 1.7], [2.4, 11.95, 1.79]], "Se": [[4.9, 8.1, 7.01], [6.41, 5.46, 13.45], [8.74, 12.27, 11.41], [13.37, 5.4, 10.75], [2.06, 0.46, 4.9], [1.21, 12.15, 13.89], [3.47, 9.13, 12.78], [5.25, 12.33, 11.25], [12.96, 8.79, 4.33], [1.03, 6.76, 6.89], [7.08, 9.76, 9.36], [0.91, 11.1, 6.06], [11.15, 3.84, 3.12], [11.66, 5.73, 6.29], [11.98, 13.32, 0.24], [8.08, 3.0, 1.57], [2.73, 1.73, 9.09], [13.37, 1.92, 12.03], [0.34, 6.58, 13.98], [7.88, 12.75, 0.56], [4.44, 11.8, 0.51], [2.14, 1.36, 13.08], [13.06, 9.41, 9.06], [4.44, 13.12, 8.02], [4.68, 9.78, 3.82], [2.06, 11.34, 10.01], [7.86, 9.97, 5.92], [1.41, 9.72, 2.12], [3.21, 0.94, 1.91], [12.78, 12.08, 11.29], [8.39, 6.4, 8.04], [10.97, 7.95, 0.72], [3.03, 4.58, 0.63], [11.12, 13.71, 3.84], [9.78, 1.05, 12.65], [6.68, 1.19, 9.62], [10.57, 14.2, 8.9], [4.04, 4.7, 7.43], [6.43, 6.15, 2.76], [0.23, 5.31, 3.46], [9.58, 7.22, 3.96], [13.85, 1.7, 2.62], [10.71, 12.0, 8.21], [3.43, 6.71, 4.07], [9.28, 10.61, 2.88], [7.31, 8.6, 0.42], [8.4, 3.9, 10.39], [12.87, 2.93, 8.42], [1.75, 7.64, 10.22], [9.4, 7.13, 11.68], [6.59, 3.37, 5.03], [5.33, 6.85, 10.44], [7.43, 13.97, 5.92], [4.75, 3.67, 11.05], [9.47, 2.77, 7.01], [13.27, 0.19, 6.39]]}}, "density": {"method": "The volume that VASP's r²SCAN+rVV10 gave after the learned potential's quench.", "known_error": "It was about 4% under the measured density in 32 chalcogenide glasses and films.", "g_per_cm3": 4.47}, "thermal_conductivity": {"method": "Calculated by the harmonic theory of Allen and Feldman, in r²SCAN+rVV10 without spin, by our plane-wave PAW DFT code. That relaxed the cell's atoms again at its volume, to 0.003 eV/Å, and found its force constants by perturbation theory, at 300 eV and Γ. They were interpolated to 4×4×4 wavevectors, with the long-ranged forces of the Born charges. A mode's diffusivity sums its couplings to the others by the heat flux, and we gave that sum's delta function a Gaussian's standard deviation of 0.39 meV, which is four spacings of the lower half of the modes. The modes have Bose–Einstein statistics, and the structure is frozen at every temperature. Anharmonicity, the long free paths of sound waves, any electrons' heat and a film's interfaces are left out.", "known_error": "It usually reads low, and it failed its check on changes. For about 35 chalcogenide glasses and films at room temperature, it gave a median of about 0.75 of the measured value, and 0.6 to 1.15 for eight in ten. Most bulk selenides read about 0.7, as did Ge₂Sb₂Te₅, the best-measured film, while one laboratory's films and two Te-rich glasses mostly read high. It followed the changes among bulk Ge–Ga–Se glasses, but among like tellurides it did worse than assuming none. Other temperatures are unchecked, and many such glasses soften or crystallise below 600 K.", "at_300_k_w_per_m_k": 0.15, "along_x_y_and_z_at_300_k_w_per_m_k": [0.131, 0.158, 0.16], "by_temperature_w_per_m_k": {"100 K": 0.132, "150 K": 0.142, "200 K": 0.146, "250 K": 0.149, "300 K": 0.15, "400 K": 0.151, "500 K": 0.152, "600 K": 0.152}}, "dielectric_response": {"method": "Perturbation theory in r²SCAN+rVV10 by our DFT code, on one shifted k-point, with the ions' part from the harmonic modes at Γ. One soft mode can dominate that part in a cell.", "known_error": "These weren't checked against measurements, and defect levels in a quenched cell's gap can inflate them. In 99 chalcogenide cells the electronic constant was a median 6% above that of a method in VASP, and the static one 9%. In this cell, the program warned that the k-points may be too few for this response.", "electronic_dielectric_constant": 8.52, "static_dielectric_constant": 11.5, "mean_born_charges_e": {"As": 1.49, "Se": -1.17}}, "run_times": ["r²SCAN+rVV10 relaxation, perturbation theory with a field and Allen–Feldman sums in our DFT code (100 atoms): 1,031 s on 16 vCPUs (AMD EPYC)."]}